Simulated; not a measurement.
{"formula": "V2O5", "space_group": "Pmmn", "property": "point defect", "of": {"defect": "F on O's site", "site": ["O", "4e", 0.25, 0.1032, 0.4852]}, "method": {"name": "r²SCAN+rVV10 supercell at one k-point, searched from several starting structures in PBEsol, corrected for its size, and set against HSE06's band edges", "program": "VASP 6.6.1, with our DFT code for the band edges and the permittivity, and pydefect 0.10.1 for the correction", "known_error": "Twenty donors' levels were 0.15 eV from measured ones on average, but the seven deeper than 0.1 eV were 0.4 off and the worst 1.4; formation energies were 0.5 eV off for Schottky and Frenkel pairs, nearly all in halides, and a like calculation of neutral oxygen vacancies was 0.8 eV off."}, "notes": ["Charges from +1 to −1 were calculated, in a supercell of 112 atoms whose images lie 11.0 Å apart. There, at one mean-value k-point, away from Γ, VASP relaxed nine defect structures with PBEsol, and then, with r²SCAN+rVV10, the best at each charge that the defect held. A relaxation stops, often at its first step in the second functional, once it is predicted to gain under 4 meV more in the first or 8 meV in the second, and that gain is counted. One that runs out of steps may have up to 50 meV left. The size correction (after Kumagai and Oba) uses a static permittivity of 5 to 27 by axis. Of three sites it is on the one that is lowest at a charge of +1, by 0.19 and 0.25 eV in PBEsol. Its other charges were started only there, and on another site its levels may differ.", "Only the nearest neighbours are listed, so longer bonds may be left out. In such a compound of V, HSE06's gap may be too wide as well as too narrow, and the levels' depths err with it. The edges' error also passes into the formation energies of charged states, and of those with a shallow or localised carrier.", "The remaining notes are on the crystal's structure and ground state.", "A real form can lie above another if it is made at high pressure or temperature. DFT can also misrank two forms, as r²SCAN puts rutile above anatase, and hcp Co above bcc.", "In our tests on thirteen oxides of pentavalent V, the gap in r²SCAN was from 13% narrower than the measured one to 30% wider, and more often wider."], "caution": "Some of these results are doubtful; see the notes after them.", "structure": {"origin_choice": 2, "cell": {"a": 3.535, "b": 11.564, "c": 4.222}, "sites": [["V", "4e", 0.25, 0.1018, 0.1118], ["O", "2a", 0.25, 0.25, 1.0064], ["O", "4e", 0.25, 0.1032, 0.4852], ["O", "4e", 0.25, 0.5687, 0.9962]], "relaxed_in": "r²SCAN+rVV10", "starting_structure": "a measured one from the Crystallography Open Database"}, "values": {"host_band_gap_eV": 3.26, "stable_charges": [1, 0], "transition_levels": [{"charges": "+1/0", "above_valence_band_eV": 2.43, "below_conduction_band_eV": 0.83}], "formation_energy_with_fermi_level_at_valence_band_top_eV": {"+1": -2.02, "0": 0.41}, "formation_energy_with_fermi_level_in_mid_gap_eV": -0.39, "growth_for_these_energies": {"favours_the_defect": "most", "chemical_potentials_from_elements_at_0_K_eV": {"F": -2.56, "O": -1.1}, "in_equilibrium_with": ["solid V₃O₇ from the Materials Project", "solid VOF₂ from our own calculations"]}, "unpaired_electrons": {"+1": 0, "0": 1}, "capture_of_a_carrier": {"charge_before": 0, "captures": "hole", "zero_phonon_line_eV": 2.43, "relaxation_energy_eV": 0.31, "mean_phonon_energy_meV": 89, "huang_rhys_factor": 3.4, "classical_barrier_to_nonradiative_capture_eV": 3.67, "emission_peak_if_radiative_eV": 2.12, "emission_width_at_300_K_eV": 0.4}}, "ground_state": {"method": "r²SCAN+rVV10", "program": "our DFT code", "energy_above_hull_meV_per_atom": 13, "magnetic_order": "none"}, "notes_on_the_results": {"notes": ["Aligned by the mean electrostatic potential, HSE06's valence-band top lies 0.66 eV below r²SCAN+rVV10's, and its conduction-band bottom 0.59 eV above r²SCAN+rVV10's, whose gap is 2.01 eV with the supercell's settings. Unless it is said below, a deep level stays put while those edges move, so its depth changes by that edge's shift.", "At a charge of +1, it has 1 V at 1.75 Å, where O had 1 V at 1.58 Å. At a charge of 0, with one unpaired electron and 51% of the atoms' spin on two V, it has 1 V at 1.76 Å, where O had 1 V at 1.58 Å.", "At a charge of 0 the defect can capture a hole from the valence-band top, which frees 2.43 eV. The atoms then move, by 0.8 amu^½ Å in mass-weighted distance, and give 0.31 eV to phonons, so the emission peaks at 2.12 eV. Of that relaxation, 0.19 eV is the correction for the cell's size, mostly for the ions' polarisation beyond it. The motion and its forces are only those within the cell. By the forces that set off that motion, the phonons' mean energy is 89 meV, and so the Huang–Rhys factor is 3.4. That makes the band 0.39 eV wide at half its height in the cold, and 0.40 eV at 300 K. The two states' parabolas cross 3.7 eV up, which is the classical barrier to capture without light. Any error in HSE06's gap passes into these energies. Stiff modes rule the phonons' mean energy, so the Huang–Rhys factor is a lower bound. The hole is taken from its band's edge, though by this method it first traps itself in this crystal, by 0.38 eV, which would lower the zero-phonon line by as much. In our tests in GaN, this method's emission peaks were 0.15 to 0.9 eV too low.", "At a charge of −1 the extra electrons spread widely from each of the search's usual starting structures that settled in PBEsol, whose conduction band lies too low. So three distorted starting structures were relaxed again at a k-point where that band lies 0.09 eV higher. None gave a settled structure with those electrons localised in the gap. A DX centre isn't ruled out.", "F₂ and O₂ are taken as no richer than at 1000 K and 1 bar, and all else is at 0 K. With the Fermi level less than 2.02 eV above the valence-band top its energy is below zero, so it would form until it had pushed the Fermi level back.", "The remaining notes are on the crystal's structure and ground state.", "The crystal lies 13 meV per atom above another structure of this formula, one from our own calculations in space group P4/n."]}, "run_times": {"this_property": ["Our DFT code, r²SCAN single point, 2 runs (14 atoms): 7 s (48 k-points) and 10 s (224 k-points) on 4 vCPUs.", "Our DFT code, r²SCAN single point with band energies (14 atoms, 48 k-points, bands at 97 k-points): 6 s on 16 vCPUs (AMD EPYC).", "Our DFT code, r²SCAN single point with band energies, 3 runs (14 atoms): from 6 s (48 k-points, bands at 8 k-points) to 9 s (48 k-points, bands at 31 k-points) on 4 vCPUs (Intel Xeon), summing to 23 s.", "Our DFT code, HSE06 single point with band energies (14 atoms, 64 k-points, bands at 3 k-points): 33 s on 16 vCPUs (AMD EPYC).", "Our DFT code, r²SCAN DFPT Γ-point phonons, permittivity and Born charges with their ground state (14 atoms, 100 k-points, further k-points of its own for the field's response): 23 s on 16 vCPUs (AMD EPYC).", "pydefect, finite-size charge corrections, 10 runs: 3 to 4 s each on 4 vCPUs (AMD EPYC), summing to 32 s.", "Its runs, timed or not, include those on the perfect crystal, and any on an element, but not those behind its hull of competing phases."]}}